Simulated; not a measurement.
{"formula": "KAuS", "space_group": "Cmcm", "property": "phonon spectrum", "method": {"name": "harmonic phonons by finite displacements in r²SCAN+rVV10", "program": "The DFT code for the forces and phonopy 4.13 for the interpolation, with our own scripts for the force constants and sums", "known_error": "In our tests of r²SCAN on insulators without moments, the highest optical frequency at Γ, without any longitudinal shift, was typically 1.3% from the measured one (91 crystals) and the entropy at 298 K 1.2% (62), with nine in ten within about 6 and 4%, but one soft polar mode was 30% too low."}, "notes": ["The force constants are from frozen waves at 10 distinct wavevectors, on a superlattice that is at least 12 Å across.", "The LO–TO splitting is from Born charges and ε∞ found by perturbation theory with r²SCAN.", "The optical frequencies at Γ are without the shift of the longitudinal modes.", "The sums over the modes are given whether or not the crystal survives to each temperature, and leave out anharmonicity and thermal expansion.", "An instability between the calculated wavevectors could be missed, as could a weak one to a uniform strain.", "The Debye temperature is that of a Debye spectrum with the same mean frequency, and can lie far from the usual one, which rests on the sound waves.", "The dispersion's lines are in the reciprocal axes of the conventional cell, and run from Γ up to the wave that doubles the primitive cell. A point with * is interpolated, which is least sure for the lowest branches, and can make a real mode imaginary. At ζ = 0 the longitudinal modes have their shift for that direction.", "Wavevectors q are in the reciprocal axes of the conventional cell. After ≡ comes the shortest equivalent one.", "The values leave out spin–orbit coupling.", "The remaining notes are on the crystal's structure and ground state.", "The gap in r²SCAN+rVV10 is typically 20 to 30% too narrow, by our tests.", "With spin–orbit coupling a gap in r²SCAN+rVV10 is usually too narrow, so it needn't be nearer the real one than the gap without."], "caution": "The crystal's structure or ground state is in some doubt; see the notes after the results.", "values": {"has_imaginary_modes": false, "highest_frequency_cm-1": 349, "optical_frequencies_at_gamma_cm-1": [52, 54, 58, 82, 84, 100, 108, 122, 122, 172, 194, 316, 318, 330, 331], "highest_longitudinal_frequency_at_gamma_cm-1": 349, "frequencies_at_zone_boundary_cm-1": {"q = (1, 0, 1/2)": [26, 26, 43, 43, 61, 61, 84, 84, 87, 87, 131, 131, 184, 184, 316, 316, 337, 337], "q = (0, 0, 1/2)": [27, 27, 40, 40, 61, 61, 84, 84, 94, 94, 125, 125, 182, 182, 327, 327, 333, 333], "q = (1, 0, 0) ≡ (0, 1, 0)": [29, 32, 34, 37, 52, 58, 83, 85, 102, 102, 127, 129, 172, 198, 309, 324, 332, 339], "q = (1/2, 1/2, 0)": [30, 44, 50, 52, 68, 69, 78, 106, 113, 122, 125, 137, 153, 180, 313, 320, 334, 335], "q = (1/2, 1/2, 1/2)": [41, 41, 49, 49, 56, 56, 91, 91, 120, 120, 134, 134, 161, 161, 318, 318, 335, 335]}, "dispersion_cm-1": {"(ζ, 0, 0)": {"ζ = 0": [0, 0, 0, 52, 54, 58, 82, 83, 108, 110, 122, 122, 173, 217, 316, 318, 330, 331], "ζ = 1/4*": [13, 14, 36, 53, 58, 81, 83, 84, 106, 114, 123, 131, 161, 205, 317, 318, 331, 332], "ζ = 1/2": [22, 25, 50, 52, 58, 83, 84, 103, 115, 121, 123, 139, 146, 182, 313, 320, 332, 334], "ζ = 3/4*": [28, 32, 45, 52, 58, 74, 83, 85, 102, 118, 127, 127, 161, 191, 310, 323, 332, 337], "ζ = 1": [29, 32, 34, 37, 52, 58, 83, 85, 102, 102, 127, 129, 172, 198, 309, 324, 332, 339]}, "(0, ζ, 0)": {"ζ = 0": [0, 0, 0, 52, 54, 58, 82, 85, 100, 108, 122, 144, 173, 194, 316, 318, 331, 349], "ζ = 1/4*": [10, 17, 31, 49, 53, 61, 78, 81, 101, 108, 125, 139, 172, 195, 314, 320, 331, 347], "ζ = 1/2": [19, 30, 44, 48, 53, 68, 69, 79, 101, 108, 126, 132, 172, 196, 311, 322, 332, 343], "ζ = 3/4*": [26, 34, 40, 42, 52, 60, 79, 81, 102, 105, 125, 130, 172, 198, 309, 323, 332, 340], "ζ = 1": [29, 32, 34, 37, 52, 58, 83, 85, 102, 102, 127, 129, 172, 198, 309, 324, 332, 339]}, "(0, 0, ζ)": {"ζ = 0": [0, 0, 0, 52, 54, 69, 83, 96, 100, 108, 122, 122, 173, 194, 318, 330, 331, 335], "ζ = 1/8*": [7, 11, 14, 45, 60, 68, 82, 95, 99, 106, 122, 123, 173, 193, 319, 330, 331, 335], "ζ = 1/4*": [14, 22, 27, 39, 64, 68, 76, 94, 96, 102, 124, 125, 175, 190, 321, 330, 331, 334], "ζ = 3/8*": [21, 32, 33, 38, 60, 69, 77, 91, 93, 98, 125, 125, 179, 187, 324, 329, 332, 334], "ζ = 1/2": [27, 27, 40, 40, 61, 61, 84, 84, 94, 94, 125, 125, 182, 182, 327, 327, 333, 333]}}, "density_of_states": {"bin_width_cm-1": 20, "percent_of_modes": [1, 11, 14, 10, 10, 8, 12, 3, 5, 4, 0, 0, 0, 0, 0, 7, 15, 1]}, "mean_frequency_cm-1": 143, "mean_frequency_by_element_cm-1": {"K": 111, "Au": 74, "S": 245}, "debye_temperature_of_the_mean_frequency_K": 275, "widest_gap_cm-1": 92, "branch_groups": [{"branches": 14, "range_cm-1": [0, 217], "kinetic_energy_percent": {"K": 43, "Au": 40, "S": 18}}, {"branches": 4, "range_cm-1": [309, 349], "kinetic_energy_percent": {"S": 89, "Au": 11}}], "zero_point_energy_meV_per_atom": 26.7, "vibrational_free_energy_meV_per_atom": {"50 K": 25, "100 K": 18, "200 K": -10, "298 K": -48, "600 K": -210, "1000 K": -483}, "vibrational_entropy_J_per_K_mol_atoms": {"50 K": 8.9, "100 K": 19.1, "200 K": 33.0, "298 K": 42.1, "600 K": 59.0, "1000 K": 71.6}, "isochoric_heat_capacity_J_per_K_mol_atoms": {"50 K": 11.6, "100 K": 17.6, "200 K": 22.1, "298 K": 23.5, "600 K": 24.6, "1000 K": 24.8}, "isochoric_specific_heat_at_298_K_J_per_g_K": 0.263, "mean_on_site_force_constant_N_per_m": {"K": 31, "Au": 128, "S": 135}, "rms_displacement_along_one_axis_at_298_K_Å": {"K": 0.169, "Au": 0.147, "S": 0.16}, "rms_displacement_along_one_axis_at_0_K_Å": {"K": 0.067, "Au": 0.042, "S": 0.059}, "rms_displacement_by_axis_at_298_K_Å": {"K": {"a": 0.168, "b": 0.151, "c": 0.187}, "Au": {"a": 0.154, "b": 0.138, "c": 0.149}, "S": {"a": 0.175, "b": 0.143, "c": 0.161}}}, "structure": {"cell": {"a": 6.237, "b": 7.841, "c": 6.446}, "sites": [["K", "4c", 0, 0.3723, 0.25], ["Au", "4a", 0, 0, 0], ["S", "4c", 0, 0.7872, 0.25]], "relaxed_in": "r²SCAN+rVV10", "starting_structure": "a measured one from the Crystallography Open Database"}, "ground_state": {"method": "r²SCAN+rVV10", "program": "dft", "energy_above_hull_meV_per_atom": 0, "magnetic_order": "none"}, "notes_on_the_results": {"notes": ["The zone's boundary is listed only where a wave doubles the cell. The softest mode there has 68% of its kinetic energy on Au, 17% on K and 16% on S, and moves the atoms mostly along a.", "The remaining notes are on the crystal's structure and ground state.", "Only estimates put some other structures of this formula higher, so one may still be lower. They rest partly on a stored DFT result in the DFT code's r²SCAN, shifted by a fit to the scale of the DFT code's r²SCAN+rVV10, and partly on a structure that a learned potential relaxed, and DFT didn't."]}, "run_times": {"this_property": ["r²SCAN+rVV10 single point, 9 runs (6 atoms, 192 k-points): 8 to 20 s each on 4 vCPUs (AMD EPYC), summing to 2.5 min.", "r²SCAN+rVV10 single point, 34 runs: from 9 s (12 atoms, 96 k-points) to 29 s (24 atoms, 48 k-points) on 16 vCPUs (AMD EPYC), summing to 9.2 min.", "r²SCAN DFPT permittivity and Born charges with their ground state (6 atoms, 108 k-points, further k-points of its own for the field's response): 11 s on 16 vCPUs (AMD EPYC).", "phonopy, phonon spectrum and thermal properties from given force constants (6 atoms): 2 s on 4 vCPUs (Intel Xeon).", "phonopy, phonon density of states from given force constants (6 atoms): 2 s on 4 vCPUs (Intel Xeon).", "phonopy, phonon dispersion from given force constants (6 atoms): 1 s on 4 vCPUs (Intel Xeon).", "Together these used 2.7 vCPU-hours."]}}